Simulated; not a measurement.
{"formula": "Tl3La2MnS6", "space_group": "C2/m", "property": "Bader charges", "method": {"name": "r²SCAN+rVV10, with Bader's analysis of the density", "program": "our DFT code", "known_error": "In our tests on over 100 crystals, our DFT code's and VASP's mean charges of an element differed by 0.01 e in the median, and by about 0.3 e at most, in perchlorates, where our DFT code's match a calculation with all the electrons."}, "notes": ["Sites are numbered by element in the order of the structure's list, and are given only where an element's atoms differ by 0.05 e or more.", "A Bader charge is not an oxidation state: in a salt it's usually smaller, and in an alloy it also counts how the atoms share the space.", "Our own script averages the atoms' charges, and gives any maximum of the density on a bond between two like atoms of a non-metal or metalloid to those atoms.", "The values leave out spin–orbit coupling.", "The remaining notes are on the crystal's structure and ground state.", "Without a U, the gap in r²SCAN+rVV10 of a compound with moments on an open d shell can be several times too narrow.", "r²SCAN+rVV10 can choose the wrong magnetic order, or give one to a crystal that really has none."], "structure": {"cell": {"a": 7.146, "b": 11.93, "c": 7.759, "beta": 108.71}, "sites": [["Tl", "2a", 0, 0, 0], ["Tl", "4g", 0, 0.3278, 0], ["La", "4h", 0, 0.1647, 0.5], ["Mn", "2d", 0, 0.5, 0.5], ["S", "4i", 0.2552, 0, 0.7319], ["S", "8j", 0.2077, 0.3566, 0.6864]], "relaxed_in": "r²SCAN+rVV10", "starting_structure": "a calculated one from the Alexandria database"}, "values": {"mean_charges_e": {"Tl": 0.58, "La": 1.9, "Mn": 1.34, "S": -1.15}, "charges_of_unlike_sites_e": {"S1": -1.18, "S2": -1.13}, "mean_basin_volumes_Å3": {"Tl": 29.9, "La": 21.2, "Mn": 11.2, "S": 28.4}}, "ground_state": {"method": "r²SCAN+rVV10", "program": "our DFT code", "energy_above_hull_meV_per_atom": 74, "magnetic_order": "antiferromagnetic"}, "run_times": {"this_property": ["Our DFT code, r²SCAN+rVV10 single point with Bader charges (24 atoms, 80 k-points, spin-polarised): 55 s on 16 vCPUs (Intel Xeon)."]}}